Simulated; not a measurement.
{"series": "Quadrupole couplings: oxygen vacancies in amorphous InGaZnO₄", "what_changes": "the site", "about": "These values are gathered from the members' own records, and the series may have further members that aren't given here. A pair of members is compared in the methods that have both. The methods disagree on it if two put it in opposite orders, each by more than any stated margin, and it's otherwise too close to tell if one is within that margin. Signs are counted likewise. A percentage is null where the mean size is within the margin. Agreement between methods doesn't show that they're right.", "quantities": [{"quantity": "the size of ¹¹⁵In's C_Q at the most changed metal within 4 Å at charge +2, in MHz", "methods_and_checks": ["Plane-wave PAW DFT in VASP 6.6.1, with the potentials In_d, Ga_d_GW, Zn, O and H, at 450 eV, in a periodic amorphous cell of about 72 metal atoms, made self-consistent at the one k-point (¼, ¼, ¼). Each run begins with a rough one in PBEsol, which in a charged cell gives a BRMIX warning, as it starts from neutral atoms. Every run is a single point at a structure that r²SCAN relaxed in our DFT code, in a cell that a learned potential had quenched. A defect's structure is a minimum from a search about one site. It needn't be the lowest there, nor its charge the stable one. Its O are matched to the perfect film's by the least movement, which also names any vacant site, and a distance from the defect is from the nearest of that site and its H. r²SCAN and LAK are meta-GGAs, and HSE06 is a screened hybrid. A quadrupole coupling, as NMR sees it, is C_Q = eQV_zz/h, where V_zz is the largest principal value in size of the electric field gradient at the nucleus, with the atoms at rest and no spin. η is that tensor's asymmetry, from 0 to 1, and near 1 the sign of C_Q means little. The cores are frozen, so their polarisation is left out. The atoms described are any H, any hydroxyl's O, the nearest metal to any H on metal and, where electrons are trapped, the nearby metal or pair of metals whose spheres gain most s electrons in r²SCAN. Beside an H, those must also match the metals that hold the electrons in our DFT code. If that leaves no O or no metal, the most changed one is added, which is that within 4 Å whose 1s level the defect moves most, up or down. In, Ga and Zn count as bonded to O within 2.65, 2.35 and 2.5 Å, and to H within 2.45, 2.2 and 2.25, and H to O within 1.3. Against PySCF's r²SCAN with all electrons in 11 small molecules, the gradients at In, Ga and Zn were on average 10 to 12% too small with the usual potentials, and 2 to 4% with semicore ones, which free the next s and p shells. With either they were about 4% too small at O, and 3% too large at H. In four cells of amorphous InGaZnO₄, semicore potentials raised In's by 10%, Ga's by 9% and Zn's by 4%. No value here is corrected for that. In five defects' cells with the usual potentials, a cutoff of 600 eV or four k-points moved an element's in r²SCAN by under 1% on average. No larger cell was tried, and no second code has repeated a film. Against seven measured couplings of Zn, Ga and O in crystalline oxides and hydroxides, r²SCAN's median miss was 20%, which misses our bar of 15%, LAK's 20% and HSE06's 18%. r²SCAN's were 20 to 26% too small at three Ga, 43% at the one Zn, and up to 17% too large at three O. With semicore potentials, which we tried afterwards, its median miss was 18%. We found none at In or H, or in a film."], "members": [{"r²SCAN": 325.0, "LAK": 322.0, "HSE06": 346.0}, {"note": "Its form leaves a lasting rearrangement of the film."}, {"member": "cell 1, site 94, In 13 (5 O)", "LAK": 211.0, "HSE06": 228.0}, {"member": "cell 1, site 97, In 6 (5 O)", "r²SCAN": 296.0, "LAK": 291.0, "HSE06": 313.0}, {"member": "cell 2, site 134, In 16 (5 O)", "note": "Its form lies over another that a wider search found at its site.", "r²SCAN": 391.0, "LAK": 385.0, "HSE06": 413.0}, {"HSE06": 166.0}, {"member": "cell 2, site 164, In 11 (5 O)", "r²SCAN": 153.0}, {"member": "cell 3, site 113, In 7 (5 O)", "note": "Its form leaves a lasting rearrangement of the film.", "r²SCAN": 318.0, "LAK": 313.0, "HSE06": 334.0}, {"note": "Its form leaves a lasting rearrangement of the film."}, {"member": "cell 3, site 99, from a later search, In 17 (5 O)", "note": "Its form lies over another that a wider search found at its site.", "r²SCAN": 221.0, "LAK": 217.0, "HSE06": 232.0}, {"HSE06": 167.0}, {"member": "cell 4, site 136, In 17 (4 O)", "note": "Its form leaves a lasting rearrangement of the film.", "r²SCAN": 242.0, "LAK": 238.0, "HSE06": 256.0}, {"member": "cell 4, site 73, In 5 (4 O)", "r²SCAN": 231.0, "LAK": 227.0, "HSE06": 248.0}, {"member": "cell 4, site 92, In 10 (5 O)", "r²SCAN": 323.0, "LAK": 317.0}, {"member": "cell 5, site 159, In 15 (4 O)", "r²SCAN": 386.0, "LAK": 379.0, "HSE06": 412.0}, {"member": "cell 5, site 80, In 21 (4 O)", "r²SCAN": 395.0, "LAK": 389.0, "HSE06": 420.0}, {"member": "cell 5, site 92, In 23 (5 O)"}, {"r²SCAN": 325.0, "LAK": 320.0, "HSE06": 351.0}, {"note": "Its form leaves a lasting rearrangement of the film.", "r²SCAN": 179.0, "LAK": 178.0, "HSE06": 191.0}, {"member": "cell 6, site 161, In 22 (5 O)", "r²SCAN": 273.0, "LAK": 269.0}, {"member": "cell 6, site 166, In 12 (5 O)", "note": "Its form lies over another that a wider search found at its site.", "HSE06": 146.0}, {"member": "cell 6, site 92, from a still later search, In 14 (5 O)", "r²SCAN": 203.0, "LAK": 200.0, "HSE06": 217.0}, {"LAK": 298.0, "HSE06": 323.0}, {"member": "cell 8, site 155, In 8 (5 O)", "r²SCAN": 193.0, "LAK": 191.0, "HSE06": 205.0}]}, {"quantity": "the size of ¹¹⁵In's C_Q at a metal with a share of the trapped electrons at charge 0, in MHz", "methods_and_checks": ["Plane-wave PAW DFT in VASP 6.6.1, with the potentials In_d, Ga_d_GW, Zn, O and H, at 450 eV, in a periodic amorphous cell of about 72 metal atoms, made self-consistent at the one k-point (¼, ¼, ¼). Each run begins with a rough one in PBEsol, which in a charged cell gives a BRMIX warning, as it starts from neutral atoms. Every run is a single point at a structure that r²SCAN relaxed in our DFT code, in a cell that a learned potential had quenched. A defect's structure is a minimum from a search about one site. It needn't be the lowest there, nor its charge the stable one. Its O are matched to the perfect film's by the least movement, which also names any vacant site, and a distance from the defect is from the nearest of that site and its H. r²SCAN and LAK are meta-GGAs, and HSE06 is a screened hybrid. A quadrupole coupling, as NMR sees it, is C_Q = eQV_zz/h, where V_zz is the largest principal value in size of the electric field gradient at the nucleus, with the atoms at rest and no spin. η is that tensor's asymmetry, from 0 to 1, and near 1 the sign of C_Q means little. The cores are frozen, so their polarisation is left out. The atoms described are any H, any hydroxyl's O, the nearest metal to any H on metal and, where electrons are trapped, the nearby metal or pair of metals whose spheres gain most s electrons in r²SCAN. Beside an H, those must also match the metals that hold the electrons in our DFT code. If that leaves no O or no metal, the most changed one is added, which is that within 4 Å whose 1s level the defect moves most, up or down. In, Ga and Zn count as bonded to O within 2.65, 2.35 and 2.5 Å, and to H within 2.45, 2.2 and 2.25, and H to O within 1.3. Against PySCF's r²SCAN with all electrons in 11 small molecules, the gradients at In, Ga and Zn were on average 10 to 12% too small with the usual potentials, and 2 to 4% with semicore ones, which free the next s and p shells. With either they were about 4% too small at O, and 3% too large at H. In four cells of amorphous InGaZnO₄, semicore potentials raised In's by 10%, Ga's by 9% and Zn's by 4%. No value here is corrected for that. In five defects' cells with the usual potentials, a cutoff of 600 eV or four k-points moved an element's in r²SCAN by under 1% on average. No larger cell was tried, and no second code has repeated a film. Against seven measured couplings of Zn, Ga and O in crystalline oxides and hydroxides, r²SCAN's median miss was 20%, which misses our bar of 15%, LAK's 20% and HSE06's 18%. r²SCAN's were 20 to 26% too small at three Ga, 43% at the one Zn, and up to 17% too large at three O. With semicore potentials, which we tried afterwards, its median miss was 18%. We found none at In or H, or in a film."], "members": [{"r²SCAN": 315.0, "LAK": 329.0, "HSE06": 336.0}, {"r²SCAN": 153.0, "LAK": 163.0, "HSE06": 168.0}, {"LAK": 327.0, "HSE06": 342.0}, {"member": "cell 1, site 77, In 7 (2 O)"}, {"member": "cell 1, site 94, In 13 (4 O)", "r²SCAN": 348.0, "LAK": 351.0, "HSE06": 366.0}, {"member": "cell 1, site 97, In 6 (4 O)"}, {"member": "cell 2, site 134, In 0 (5 O)", "r²SCAN": 342.0, "LAK": 355.0, "HSE06": 364.0}, {"member": "cell 2, site 134, In 16 (3 O)", "LAK": 169.0, "HSE06": 174.0}, {"HSE06": 298.0}, {"member": "cell 2, site 83, In 2 (4 O)", "r²SCAN": 146.0}, {"member": "cell 3, site 109, In 21 (5 O)", "note": "Its form is shallow in r²SCAN, and may ionise in a larger cell.", "r²SCAN": 308.0, "LAK": 322.0, "HSE06": 337.0}, {"member": "cell 3, site 110, In 4 (4 O)", "r²SCAN": 357.0, "LAK": 365.0, "HSE06": 380.0}, {"member": "cell 3, site 110, In 6 (4 O)", "r²SCAN": 159.0, "LAK": 165.0, "HSE06": 171.0}, {"member": "cell 3, site 113, In 7 (4 O)", "note": "Its form leaves a lasting rearrangement of the film.", "r²SCAN": 324.0, "LAK": 324.0, "HSE06": 343.0}, {"r²SCAN": 296.0, "LAK": 305.0, "HSE06": 314.0}, {"member": "cell 3, site 72, In 17 (5 O)"}, {"member": "cell 3, site 99, In 2 (4 O)"}, {"member": "cell 4, site 136, In 17 (3 O)", "note": "Its form is shallow in r²SCAN, and may ionise in a larger cell.", "r²SCAN": 159.0, "LAK": 159.0, "HSE06": 167.0}, {"member": "cell 4, site 73, In 5 (4 O)"}, {"member": "cell 4, site 92, In 16 (4 O)", "r²SCAN": 327.0, "LAK": 327.0, "HSE06": 350.0}, {"member": "cell 5, site 152, In 6 (5 O)", "note": "Its form is shallow in r²SCAN, and may ionise in a larger cell.", "LAK": 245.0, "HSE06": 264.0}, {"member": "cell 5, site 74, In 22 (4 O)"}, {"member": "cell 5, site 80, In 21 (3 O)", "r²SCAN": 229.0, "LAK": 232.0, "HSE06": 247.0}, {"member": "cell 5, site 89, In 19 (4 O)", "note": "Its form leaves a lasting rearrangement of the film."}, {"member": "cell 5, site 92, In 12 (5 O)", "LAK": 76.0, "HSE06": 78.0}, {"r²SCAN": 144.0, "LAK": 135.0, "HSE06": 153.0}, {"member": "cell 6, site 166, In 11 (3 O)", "r²SCAN": 420.0, "LAK": 429.0, "HSE06": 446.0}, {"member": "cell 6, site 92, In 10 (4 O)", "r²SCAN": 208.0}, {"member": "cell 6, site 92, In 6 (4 O)", "LAK": 204.0}, {"member": "cell 7, site 105, In 20 (4 O)", "r²SCAN": 196.0, "LAK": 211.0, "HSE06": 211.0}, {"member": "cell 7, site 105, In 5 (4 O)", "r²SCAN": 298.0, "LAK": 313.0, "HSE06": 318.0}, {"member": "cell 7, site 114, In 20 (4 O)", "LAK": 168.0, "HSE06": 169.0}, {"member": "cell 7, site 117, In 2 (3 O)", "r²SCAN": 301.0, "LAK": 304.0, "HSE06": 321.0}, {"r²SCAN": 298.0, "LAK": 313.0, "HSE06": 318.0}, {"r²SCAN": 197.0, "LAK": 208.0, "HSE06": 211.0}, {"r²SCAN": 341.0, "LAK": 353.0, "HSE06": 365.0}, {"member": "cell 7, site 153, In 3 (3 O)", "LAK": 321.0, "HSE06": 336.0}, {"r²SCAN": 406.0, "LAK": 406.0, "HSE06": 427.0}, {"member": "cell 8, site 111, In 5 (4 O)", "note": "Its form leaves a lasting rearrangement of the film.", "r²SCAN": 189.0, "LAK": 197.0, "HSE06": 203.0}, {"member": "cell 8, site 155, In 21 (4 O)", "LAK": 108.0, "HSE06": 110.0}, {"member": "cell 8, site 155, In 23 (3 O)", "r²SCAN": 389.0, "LAK": 401.0, "HSE06": 412.0}, {"member": "cell 8, site 160, In 9 (5 O)", "r²SCAN": 220.0, "LAK": 231.0}, {"member": "cell 8, site 93, In 0 (5 O)", "r²SCAN": 160.0, "LAK": 160.0, "HSE06": 170.0}, {"member": "cell 8, site 93, In 14 (4 O)", "r²SCAN": 310.0, "LAK": 330.0, "HSE06": 330.0}]}, {"quantity": "the size of ¹⁷O's C_Q at the most changed O within 4 Å at charge +2, in MHz", "methods_and_checks": ["Plane-wave PAW DFT in VASP 6.6.1, with the potentials In_d, Ga_d_GW, Zn, O and H, at 450 eV, in a periodic amorphous cell of about 72 metal atoms, made self-consistent at the one k-point (¼, ¼, ¼). Each run begins with a rough one in PBEsol, which in a charged cell gives a BRMIX warning, as it starts from neutral atoms. Every run is a single point at a structure that r²SCAN relaxed in our DFT code, in a cell that a learned potential had quenched. A defect's structure is a minimum from a search about one site. It needn't be the lowest there, nor its charge the stable one. Its O are matched to the perfect film's by the least movement, which also names any vacant site, and a distance from the defect is from the nearest of that site and its H. r²SCAN and LAK are meta-GGAs, and HSE06 is a screened hybrid. A quadrupole coupling, as NMR sees it, is C_Q = eQV_zz/h, where V_zz is the largest principal value in size of the electric field gradient at the nucleus, with the atoms at rest and no spin. η is that tensor's asymmetry, from 0 to 1, and near 1 the sign of C_Q means little. The cores are frozen, so their polarisation is left out. The atoms described are any H, any hydroxyl's O, the nearest metal to any H on metal and, where electrons are trapped, the nearby metal or pair of metals whose spheres gain most s electrons in r²SCAN. Beside an H, those must also match the metals that hold the electrons in our DFT code. If that leaves no O or no metal, the most changed one is added, which is that within 4 Å whose 1s level the defect moves most, up or down. In, Ga and Zn count as bonded to O within 2.65, 2.35 and 2.5 Å, and to H within 2.45, 2.2 and 2.25, and H to O within 1.3. Against PySCF's r²SCAN with all electrons in 11 small molecules, the gradients at In, Ga and Zn were on average 10 to 12% too small with the usual potentials, and 2 to 4% with semicore ones, which free the next s and p shells. With either they were about 4% too small at O, and 3% too large at H. In four cells of amorphous InGaZnO₄, semicore potentials raised In's by 10%, Ga's by 9% and Zn's by 4%. No value here is corrected for that. In five defects' cells with the usual potentials, a cutoff of 600 eV or four k-points moved an element's in r²SCAN by under 1% on average. No larger cell was tried, and no second code has repeated a film. Against seven measured couplings of Zn, Ga and O in crystalline oxides and hydroxides, r²SCAN's median miss was 20%, which misses our bar of 15%, LAK's 20% and HSE06's 18%. r²SCAN's were 20 to 26% too small at three Ga, 43% at the one Zn, and up to 17% too large at three O. With semicore potentials, which we tried afterwards, its median miss was 18%. We found none at In or H, or in a film."], "members": [{"r²SCAN": 4.59, "LAK": 4.25, "HSE06": 4.81}, {"note": "Its form lies over another that a wider search found at its site.", "r²SCAN": 3.13, "LAK": 3.02, "HSE06": 3.23}, {"r²SCAN": 4.01, "LAK": 3.85, "HSE06": 4.17}, {"note": "Its form leaves a lasting rearrangement of the film."}, {"r²SCAN": 2.02, "LAK": 1.84, "HSE06": 2.11}, {"member": "cell 1, site 81, O 135 (InGaZn)", "r²SCAN": 4.38, "LAK": 4.15, "HSE06": 4.56}, {"r²SCAN": 2.67, "LAK": 2.55, "HSE06": 2.82}, {"member": "cell 1, site 97, O 103 (In2GaZn)", "r²SCAN": 3.24, "LAK": 3.2, "HSE06": 3.26}, {"member": "cell 1, site 98, O 110 (InGaZn2)", "note": "Its form leaves a lasting rearrangement of the film.", "r²SCAN": 2.59, "LAK": 2.48, "HSE06": 2.66}, {"r²SCAN": 2.45, "LAK": 2.27, "HSE06": 2.55}, {"r²SCAN": 6.11, "LAK": 5.67, "HSE06": 6.35}, {"member": "cell 2, site 134, O 144 (In2GaZn)", "note": "Its form lies over another that a wider search found at its site.", "r²SCAN": 4.02, "HSE06": 4.12}, {"member": "cell 2, site 136, O 92 (Ga2Zn2)", "note": "Its form leaves a lasting rearrangement of the film.", "r²SCAN": 2.69, "LAK": 2.52, "HSE06": 2.83}, {"r²SCAN": 2.59, "LAK": 2.5, "HSE06": 2.7}, {"r²SCAN": 5.86, "LAK": 5.32}, {"note": "Its form leaves a lasting rearrangement of the film.", "HSE06": 2.0}, {"r²SCAN": 4.37, "LAK": 4.03, "HSE06": 4.61}, {"member": "cell 3, site 109, O 81 (InZn2)", "r²SCAN": 2.3, "LAK": 2.11, "HSE06": 2.48}, {"member": "cell 3, site 110, O 166 (In2GaZn)", "note": "Its form leaves a lasting rearrangement of the film.", "r²SCAN": 0.98, "LAK": 0.96, "HSE06": 1.01}, {"note": "Its form leaves a lasting rearrangement of the film.", "r²SCAN": 5.17, "LAK": 4.81, "HSE06": 5.37}, {"note": "Its form leaves a lasting rearrangement of the film."}, {"r²SCAN": 4.56, "LAK": 4.12, "HSE06": 4.76}, {"note": "Its form leaves a lasting rearrangement of the film."}, {"member": "cell 3, site 72, O 80 (InZn2)", "r²SCAN": 3.94, "LAK": 3.72, "HSE06": 4.09}, {"member": "cell 3, site 99, O 138 (InGaZn2)", "note": "Its form lies over another that a wider search found at its site.", "r²SCAN": 2.59, "LAK": 2.47, "HSE06": 2.68}, {"member": "cell 3, site 99, from a later search, O 99 (InGaZn)", "note": "Its form lies over another that a wider search found at its site.", "r²SCAN": 4.27, "LAK": 3.88, "HSE06": 4.52}, {"member": "cell 3, site 99, from a still later search, O 138 (InGaZn2)", "r²SCAN": 1.49, "LAK": 1.36, "HSE06": 1.6}, {"r²SCAN": 5.23, "LAK": 4.89, "HSE06": 5.39}, {"member": "cell 4, site 106, O 72 (InGaZn2)", "r²SCAN": 2.23, "LAK": 2.2, "HSE06": 2.24}, {"note": "Its form lies over another that a wider search found at its site.", "r²SCAN": 6.45, "LAK": 6.06, "HSE06": 6.64}, {"r²SCAN": 6.86, "LAK": 6.43, "HSE06": 7.1}, {"member": "cell 4, site 130, O 91 (In3Ga)", "r²SCAN": 4.1, "LAK": 3.84, "HSE06": 4.31}, {"member": "cell 4, site 136, O 137 (In3Ga)", "note": "Its form leaves a lasting rearrangement of the film.", "r²SCAN": 2.98, "LAK": 2.77, "HSE06": 3.17}, {"r²SCAN": 1.76, "LAK": 1.7, "HSE06": 1.84}, {"member": "cell 4, site 73, O 163 (In2Ga)", "r²SCAN": 5.47, "LAK": 5.01, "HSE06": 5.78}, {"member": "cell 4, site 92, O 92 (In3Zn)", "r²SCAN": 2.03, "LAK": 1.87, "HSE06": 2.13}, {"note": "Its form leaves a lasting rearrangement of the film.", "r²SCAN": 2.95, "LAK": 2.91, "HSE06": 2.98}, {"member": "cell 5, site 152, O 86 (InGaZn)", "r²SCAN": 5.95, "LAK": 5.55, "HSE06": 6.17}, {"r²SCAN": 2.99, "LAK": 2.91}, {"member": "cell 5, site 74, O 141 (In2GaZn)", "r²SCAN": 3.45, "LAK": 3.33, "HSE06": 3.53}, {"member": "cell 5, site 80, O 111 (In3Ga)", "r²SCAN": 1.53, "LAK": 1.39, "HSE06": 1.64}, {"member": "cell 5, site 89, O 85 (InGaZn2)", "note": "Its form leaves a lasting rearrangement of the film.", "r²SCAN": 2.56, "LAK": 2.39, "HSE06": 2.7}, {"member": "cell 5, site 92, O 76 (InGa2)", "r²SCAN": 6.93, "LAK": 6.54, "HSE06": 7.15}, {"member": "cell 5, site 96, O 133 (Ga2Zn)", "r²SCAN": 5.42, "LAK": 5.11, "HSE06": 5.62}, {"r²SCAN": 4.28, "LAK": 3.9, "HSE06": 4.58}, {"r²SCAN": 5.15, "LAK": 4.85, "HSE06": 5.32}, {"note": "Its form lies over another that a wider search found at its site.", "r²SCAN": 3.79, "LAK": 3.68, "HSE06": 3.85}, {"r²SCAN": 3.74, "LAK": 3.56, "HSE06": 3.91}, {"note": "Its form leaves a lasting rearrangement of the film.", "r²SCAN": 3.85, "LAK": 3.56, "HSE06": 4.11}, {"member": "cell 6, site 161, O 97 (InGa2Zn)", "r²SCAN": 2.74, "LAK": 2.61, "HSE06": 2.86}, {"member": "cell 6, site 166, O 108 (Ga2Zn2)", "note": "Its form lies over another that a wider search found at its site.", "r²SCAN": 3.16, "LAK": 3.06, "HSE06": 3.27}, {"r²SCAN": 1.89, "LAK": 1.76, "HSE06": 1.98}, {"member": "cell 6, site 92, O 114 (InGaZn2)", "note": "Its form leaves a lasting rearrangement of the film. Its form lies over another that a wider search found at its site.", "r²SCAN": 2.98, "LAK": 2.89, "HSE06": 3.03}, {"member": "cell 6, site 92, from a later search, O 109 (InGaZn2)", "note": "Its form lies over another that a wider search found at its site.", "r²SCAN": 1.69, "LAK": 1.58, "HSE06": 1.75}, {"member": "cell 6, site 92, from a still later search, O 118 (In2Ga)", "r²SCAN": 5.19, "LAK": 4.8, "HSE06": 5.47}, {"r²SCAN": 2.91, "LAK": 2.84, "HSE06": 3.01}, {"member": "cell 7, site 114, O 117 (InGaZn2)", "r²SCAN": 2.46, "LAK": 2.39, "HSE06": 2.62}, {"note": "Its form leaves a lasting rearrangement of the film.", "r²SCAN": 4.81, "LAK": 4.45, "HSE06": 5.0}, {"LAK": 1.79, "HSE06": 1.94}, {"note": "Its form lies over another that a wider search found at its site.", "r²SCAN": 4.39, "LAK": 4.24, "HSE06": 4.56}, {"r²SCAN": 4.53, "LAK": 4.23, "HSE06": 4.76}, {"note": "Its form leaves a lasting rearrangement of the film."}, {"r²SCAN": 5.2, "LAK": 4.9, "HSE06": 5.39}, {"member": "cell 8, site 111, O 79 (In3)", "note": "Its form leaves a lasting rearrangement of the film.", "r²SCAN": 4.13, "LAK": 3.8, "HSE06": 4.33}, {"note": "Its form leaves a lasting rearrangement of the film.", "r²SCAN": 2.42, "LAK": 2.22, "HSE06": 2.58}, {"note": "Its form lies over another that a wider search found at its site.", "r²SCAN": 2.3, "LAK": 2.34, "HSE06": 2.21}, {"note": "Its form leaves a lasting rearrangement of the film."}, {"member": "cell 8, site 155, O 160 (In3Ga)", "r²SCAN": 3.77, "LAK": 3.61, "HSE06": 3.94}, {"note": "Its form leaves a lasting rearrangement of the film.", "r²SCAN": 6.05, "LAK": 5.65, "HSE06": 6.31}, {"member": "cell 8, site 93, O 94 (InGaZn2)", "note": "Its form lies over another that a wider search found at its site.", "r²SCAN": 3.43, "LAK": 3.26, "HSE06": 3.62}]}, {"quantity": "the size of ¹⁷O's C_Q at the most changed O within 4 Å at charge 0, in MHz", "methods_and_checks": ["Plane-wave PAW DFT in VASP 6.6.1, with the potentials In_d, Ga_d_GW, Zn, O and H, at 450 eV, in a periodic amorphous cell of about 72 metal atoms, made self-consistent at the one k-point (¼, ¼, ¼). Each run begins with a rough one in PBEsol, which in a charged cell gives a BRMIX warning, as it starts from neutral atoms. Every run is a single point at a structure that r²SCAN relaxed in our DFT code, in a cell that a learned potential had quenched. A defect's structure is a minimum from a search about one site. It needn't be the lowest there, nor its charge the stable one. Its O are matched to the perfect film's by the least movement, which also names any vacant site, and a distance from the defect is from the nearest of that site and its H. r²SCAN and LAK are meta-GGAs, and HSE06 is a screened hybrid. A quadrupole coupling, as NMR sees it, is C_Q = eQV_zz/h, where V_zz is the largest principal value in size of the electric field gradient at the nucleus, with the atoms at rest and no spin. η is that tensor's asymmetry, from 0 to 1, and near 1 the sign of C_Q means little. The cores are frozen, so their polarisation is left out. The atoms described are any H, any hydroxyl's O, the nearest metal to any H on metal and, where electrons are trapped, the nearby metal or pair of metals whose spheres gain most s electrons in r²SCAN. Beside an H, those must also match the metals that hold the electrons in our DFT code. If that leaves no O or no metal, the most changed one is added, which is that within 4 Å whose 1s level the defect moves most, up or down. In, Ga and Zn count as bonded to O within 2.65, 2.35 and 2.5 Å, and to H within 2.45, 2.2 and 2.25, and H to O within 1.3. Against PySCF's r²SCAN with all electrons in 11 small molecules, the gradients at In, Ga and Zn were on average 10 to 12% too small with the usual potentials, and 2 to 4% with semicore ones, which free the next s and p shells. With either they were about 4% too small at O, and 3% too large at H. In four cells of amorphous InGaZnO₄, semicore potentials raised In's by 10%, Ga's by 9% and Zn's by 4%. No value here is corrected for that. In five defects' cells with the usual potentials, a cutoff of 600 eV or four k-points moved an element's in r²SCAN by under 1% on average. No larger cell was tried, and no second code has repeated a film. Against seven measured couplings of Zn, Ga and O in crystalline oxides and hydroxides, r²SCAN's median miss was 20%, which misses our bar of 15%, LAK's 20% and HSE06's 18%. r²SCAN's were 20 to 26% too small at three Ga, 43% at the one Zn, and up to 17% too large at three O. With semicore potentials, which we tried afterwards, its median miss was 18%. We found none at In or H, or in a film."], "members": [{"r²SCAN": 4.17, "LAK": 3.89, "HSE06": 4.34}, {"r²SCAN": 2.2, "LAK": 2.08, "HSE06": 2.35}, {"r²SCAN": 4.37, "LAK": 4.23, "HSE06": 4.51}, {"member": "cell 1, site 81, O 135 (In2GaZn)", "r²SCAN": 2.27, "LAK": 2.27, "HSE06": 2.35}, {"r²SCAN": 4.61, "LAK": 4.3, "HSE06": 4.78}, {"member": "cell 1, site 97, O 103 (In2GaZn)", "r²SCAN": 1.78, "LAK": 1.75, "HSE06": 1.67}, {"member": "cell 1, site 98, O 144 (In2Zn2)", "r²SCAN": 2.8, "LAK": 2.79, "HSE06": 2.88}, {"r²SCAN": 3.44, "LAK": 3.21, "HSE06": 3.55}, {"r²SCAN": 5.71, "LAK": 5.23, "HSE06": 5.96}, {"member": "cell 2, site 134, O 106 (InGaZn2)", "r²SCAN": 2.16, "LAK": 2.03, "HSE06": 2.18}, {"member": "cell 2, site 136, O 138 (InGaZn)", "note": "Its form is shallow in r²SCAN, and may ionise in a larger cell. Its form leaves a lasting rearrangement of the film.", "r²SCAN": 4.17, "LAK": 3.96, "HSE06": 4.4}, {"r²SCAN": 3.2, "LAK": 3.1}, {"r²SCAN": 5.96, "LAK": 5.48, "HSE06": 6.28}, {"member": "cell 2, site 83, O 110 (GaZn2)", "r²SCAN": 4.91, "LAK": 4.54, "HSE06": 5.13}, {"member": "cell 2, site 89, O 146 (Ga2Zn)", "r²SCAN": 5.56, "LAK": 5.23, "HSE06": 5.71}, {"member": "cell 3, site 109, O 81 (InZn3)", "note": "Its form is shallow in r²SCAN, and may ionise in a larger cell.", "r²SCAN": 2.06, "LAK": 1.92, "HSE06": 2.36}, {"member": "cell 3, site 110, O 142 (In3Ga)", "LAK": 3.48, "HSE06": 3.88}, {"note": "Its form leaves a lasting rearrangement of the film.", "r²SCAN": 5.33, "LAK": 4.95, "HSE06": 5.52}, {"r²SCAN": 3.16, "LAK": 3.05, "HSE06": 3.27}, {"note": "Its form leaves a lasting rearrangement of the film.", "LAK": 3.53, "HSE06": 3.85}, {"r²SCAN": 1.5, "LAK": 1.38, "HSE06": 1.6}, {"member": "cell 3, site 72, O 94 (InGa2)", "r²SCAN": 5.03, "LAK": 4.76, "HSE06": 5.27}, {"member": "cell 3, site 99, O 85 (InGaZn)", "r²SCAN": 5.65, "LAK": 5.28, "HSE06": 5.88}, {"r²SCAN": 5.01, "LAK": 4.71, "HSE06": 5.15}, {"member": "cell 4, site 106, O 112 (InGa3)", "r²SCAN": 2.64, "LAK": 2.53, "HSE06": 2.72}, {"r²SCAN": 2.25, "LAK": 2.16, "HSE06": 2.37}, {"member": "cell 4, site 130, O 96 (Ga2Zn2)", "r²SCAN": 4.13, "LAK": 3.9, "HSE06": 4.27}, {"member": "cell 4, site 136, O 137 (In3Ga)", "note": "Its form is shallow in r²SCAN, and may ionise in a larger cell.", "r²SCAN": 0.99, "LAK": 0.94, "HSE06": 0.9}, {"note": "Its form leaves a lasting rearrangement of the film.", "r²SCAN": 5.48, "LAK": 5.15, "HSE06": 5.64}, {"member": "cell 4, site 73, O 163 (In2Ga)", "r²SCAN": 4.01, "LAK": 3.7, "HSE06": 4.18}, {"member": "cell 4, site 92, O 146 (In2Ga2)", "r²SCAN": 2.44, "LAK": 2.26, "HSE06": 2.59}, {"r²SCAN": 4.59, "LAK": 4.3, "HSE06": 4.74}, {"member": "cell 5, site 152, O 166 (InGaZn2)", "note": "Its form is shallow in r²SCAN, and may ionise in a larger cell.", "r²SCAN": 2.97, "LAK": 2.82}, {"r²SCAN": 2.74, "LAK": 2.6, "HSE06": 2.79}, {"member": "cell 5, site 74, O 106 (GaZn2)", "r²SCAN": 4.32, "LAK": 4.1, "HSE06": 4.47}, {"member": "cell 5, site 80, O 112 (GaZn3)", "r²SCAN": 1.29, "LAK": 1.28, "HSE06": 1.36}, {"member": "cell 5, site 89, O 137 (In2Zn)", "note": "Its form leaves a lasting rearrangement of the film.", "r²SCAN": 3.58, "LAK": 3.25, "HSE06": 3.8}, {"member": "cell 5, site 92, O 146 (In2Ga)", "r²SCAN": 4.52, "LAK": 4.13, "HSE06": 4.8}, {"member": "cell 5, site 96, O 144 (In2GaZn)", "r²SCAN": 4.18, "LAK": 3.89, "HSE06": 4.39}, {"r²SCAN": 4.06, "LAK": 3.94, "HSE06": 4.15}, {"r²SCAN": 2.18, "LAK": 1.91, "HSE06": 2.45}, {"r²SCAN": 3.26, "LAK": 3.16, "HSE06": 3.37}, {"r²SCAN": 3.18, "LAK": 3.08, "HSE06": 3.19}, {"member": "cell 6, site 161, O 95 (In2Ga)", "note": "Its form is shallow in r²SCAN, and may ionise in a larger cell.", "r²SCAN": 6.19, "LAK": 5.79, "HSE06": 6.38}, {"member": "cell 6, site 166, O 114 (GaZn2)", "r²SCAN": 2.87, "LAK": 2.74}, {"member": "cell 6, site 73, O 163 (InGaZn2)", "note": "Its form is shallow in r²SCAN, and may ionise in a larger cell.", "r²SCAN": 2.17, "LAK": 1.91, "HSE06": 2.24}, {"member": "cell 6, site 92, O 166 (In2GaZn)", "r²SCAN": 2.87, "LAK": 2.69, "HSE06": 2.99}, {"r²SCAN": 2.99, "LAK": 2.9, "HSE06": 3.16}, {"member": "cell 7, site 114, O 113 (In2GaZn)", "r²SCAN": 2.86, "LAK": 2.76, "HSE06": 2.87}, {"member": "cell 7, site 117, O 82 (GaZn2)", "r²SCAN": 4.48, "LAK": 4.1, "HSE06": 4.68}, {"member": "cell 7, site 124, O 110 (GaZn2)", "r²SCAN": 3.73, "LAK": 3.53, "HSE06": 3.81}, {"r²SCAN": 6.41, "LAK": 6.05, "HSE06": 6.64}, {"r²SCAN": 4.36, "LAK": 4.09, "HSE06": 4.52}, {"r²SCAN": 4.64, "LAK": 4.29, "HSE06": 4.79}, {"r²SCAN": 3.75, "LAK": 3.51, "HSE06": 3.92}, {"r²SCAN": 2.07, "LAK": 2.0, "HSE06": 2.13}, {"member": "cell 8, site 111, O 115 (InZn3)", "note": "Its form leaves a lasting rearrangement of the film.", "r²SCAN": 3.97, "LAK": 3.59, "HSE06": 4.18}, {"member": "cell 8, site 114, O 78 (In2GaZn)", "r²SCAN": 3.19, "LAK": 2.98, "HSE06": 3.31}, {"r²SCAN": 2.79, "LAK": 2.57, "HSE06": 2.88}, {"note": "Its form leaves a lasting rearrangement of the film.", "r²SCAN": 3.11, "LAK": 3.0, "HSE06": 3.17}, {"member": "cell 8, site 155, O 112 (InGaZn)", "r²SCAN": 3.66, "LAK": 3.52, "HSE06": 3.8}, {"member": "cell 8, site 160, O 103 (InZn3)", "r²SCAN": 2.15, "LAK": 1.94, "HSE06": 2.23}, {"member": "cell 8, site 93, O 72 (In2Ga)", "r²SCAN": 3.11, "LAK": 2.73, "HSE06": 3.37}]}, {"quantity": "the size of ⁷¹Ga's C_Q at a metal with a share of the trapped electrons at charge 0, in MHz", "methods_and_checks": ["Plane-wave PAW DFT in VASP 6.6.1, with the potentials In_d, Ga_d_GW, Zn, O and H, at 450 eV, in a periodic amorphous cell of about 72 metal atoms, made self-consistent at the one k-point (¼, ¼, ¼). Each run begins with a rough one in PBEsol, which in a charged cell gives a BRMIX warning, as it starts from neutral atoms. Every run is a single point at a structure that r²SCAN relaxed in our DFT code, in a cell that a learned potential had quenched. A defect's structure is a minimum from a search about one site. It needn't be the lowest there, nor its charge the stable one. Its O are matched to the perfect film's by the least movement, which also names any vacant site, and a distance from the defect is from the nearest of that site and its H. r²SCAN and LAK are meta-GGAs, and HSE06 is a screened hybrid. A quadrupole coupling, as NMR sees it, is C_Q = eQV_zz/h, where V_zz is the largest principal value in size of the electric field gradient at the nucleus, with the atoms at rest and no spin. η is that tensor's asymmetry, from 0 to 1, and near 1 the sign of C_Q means little. The cores are frozen, so their polarisation is left out. The atoms described are any H, any hydroxyl's O, the nearest metal to any H on metal and, where electrons are trapped, the nearby metal or pair of metals whose spheres gain most s electrons in r²SCAN. Beside an H, those must also match the metals that hold the electrons in our DFT code. If that leaves no O or no metal, the most changed one is added, which is that within 4 Å whose 1s level the defect moves most, up or down. In, Ga and Zn count as bonded to O within 2.65, 2.35 and 2.5 Å, and to H within 2.45, 2.2 and 2.25, and H to O within 1.3. Against PySCF's r²SCAN with all electrons in 11 small molecules, the gradients at In, Ga and Zn were on average 10 to 12% too small with the usual potentials, and 2 to 4% with semicore ones, which free the next s and p shells. With either they were about 4% too small at O, and 3% too large at H. In four cells of amorphous InGaZnO₄, semicore potentials raised In's by 10%, Ga's by 9% and Zn's by 4%. No value here is corrected for that. In five defects' cells with the usual potentials, a cutoff of 600 eV or four k-points moved an element's in r²SCAN by under 1% on average. No larger cell was tried, and no second code has repeated a film. Against seven measured couplings of Zn, Ga and O in crystalline oxides and hydroxides, r²SCAN's median miss was 20%, which misses our bar of 15%, LAK's 20% and HSE06's 18%. r²SCAN's were 20 to 26% too small at three Ga, 43% at the one Zn, and up to 17% too large at three O. With semicore potentials, which we tried afterwards, its median miss was 18%. We found none at In or H, or in a film."], "members": [{"r²SCAN": 11.9, "LAK": 12.8, "HSE06": 12.9}, {"member": "cell 1, site 81, Ga 43 (3 O)", "r²SCAN": 26.3, "LAK": 28.1, "HSE06": 27.4}, {"member": "cell 1, site 81, Ga 44 (4 O)", "r²SCAN": 23.8, "LAK": 25.4, "HSE06": 25.0}, {"member": "cell 1, site 98, Ga 42 (4 O)", "r²SCAN": 16.3, "LAK": 17.6, "HSE06": 17.1}, {"member": "cell 2, site 164, Ga 29 (3 O)", "r²SCAN": 17.2, "LAK": 17.8, "HSE06": 17.9}, {"member": "cell 2, site 83, Ga 42 (3 O)", "r²SCAN": 20.2, "LAK": 21.9, "HSE06": 20.9}, {"member": "cell 2, site 89, Ga 40 (3 O)", "r²SCAN": 31.0, "LAK": 32.2, "HSE06": 32.1}, {"member": "cell 3, site 113, Ga 46 (3 O)", "note": "Its form leaves a lasting rearrangement of the film.", "r²SCAN": 18.9, "LAK": 19.7, "HSE06": 19.6}, {"r²SCAN": 23.8, "LAK": 25.2, "HSE06": 25.4}, {"note": "Its form leaves a lasting rearrangement of the film.", "r²SCAN": 24.3, "LAK": 25.4, "HSE06": 25.8}, {"member": "cell 3, site 72, Ga 30 (3 O)", "r²SCAN": 20.4, "LAK": 21.8, "HSE06": 21.1}, {"r²SCAN": 15.6, "LAK": 16.8, "HSE06": 16.6}, {"member": "cell 4, site 106, Ga 34 (3 O)", "r²SCAN": 30.0}, {"member": "cell 4, site 130, Ga 29 (3 O)", "r²SCAN": 14.7, "LAK": 15.9, "HSE06": 16.4}, {"note": "Its form leaves a lasting rearrangement of the film.", "r²SCAN": 16.4, "LAK": 17.7, "HSE06": 17.6}, {"member": "cell 4, site 73, Ga 42 (3 O)", "r²SCAN": 18.6, "LAK": 19.6, "HSE06": 19.5}, {"member": "cell 5, site 152, Ga 24 (4 O)", "note": "Its form is shallow in r²SCAN, and may ionise in a larger cell.", "r²SCAN": 15.0, "LAK": 16.7, "HSE06": 16.2}, {"member": "cell 5, site 92, Ga 32 (3 O)", "r²SCAN": 14.1, "LAK": 15.1, "HSE06": 14.8}, {"member": "cell 5, site 96, Ga 27 (3 O)", "r²SCAN": 7.6, "LAK": 8.8, "HSE06": 8.3}, {"member": "cell 5, site 96, Ga 43 (4 O)", "r²SCAN": 6.8, "LAK": 7.6, "HSE06": 7.2}, {"r²SCAN": 27.4, "LAK": 28.9, "HSE06": 28.9}, {"r²SCAN": 16.1, "LAK": 15.6, "HSE06": 16.4}, {"member": "cell 6, site 161, Ga 42 (3 O)", "note": "Its form is shallow in r²SCAN, and may ionise in a larger cell.", "r²SCAN": 10.7, "LAK": 11.7, "HSE06": 11.4}, {"member": "cell 6, site 166, Ga 43 (3 O)", "r²SCAN": 22.7, "LAK": 24.2, "HSE06": 23.5}, {"member": "cell 6, site 73, Ga 32 (4 O)", "note": "Its form is shallow in r²SCAN, and may ionise in a larger cell.", "r²SCAN": 14.2, "LAK": 14.7, "HSE06": 14.9}, {"member": "cell 7, site 117, Ga 42 (3 O)", "r²SCAN": 11.5, "LAK": 12.5, "HSE06": 11.8}, {"member": "cell 7, site 124, Ga 36 (3 O)", "r²SCAN": 16.2, "LAK": 16.9, "HSE06": 17.3}, {"r²SCAN": 8.9, "LAK": 9.3, "HSE06": 9.4}, {"r²SCAN": 31.4, "LAK": 29.8, "HSE06": 32.0}, {"member": "cell 7, site 153, Ga 34 (3 O)", "r²SCAN": 14.9, "LAK": 16.4, "HSE06": 15.3}, {"r²SCAN": 13.2, "LAK": 13.7, "HSE06": 13.5}, {"member": "cell 8, site 114, Ga 34 (3 O)", "r²SCAN": 25.2, "LAK": 25.7, "HSE06": 26.3}, {"member": "cell 8, site 114, Ga 39 (3 O)", "r²SCAN": 13.3, "LAK": 13.9}, {"r²SCAN": 18.7, "LAK": 20.1, "HSE06": 20.0}, {"note": "Its form leaves a lasting rearrangement of the film.", "r²SCAN": 15.3, "LAK": 15.7, "HSE06": 16.1}, {"note": "Its form leaves a lasting rearrangement of the film.", "r²SCAN": 16.0, "LAK": 17.8, "HSE06": 17.2}]}, {"quantity": "the size of ⁶⁷Zn's C_Q at the most changed metal within 4 Å at charge +2, in MHz", "methods_and_checks": ["Plane-wave PAW DFT in VASP 6.6.1, with the potentials In_d, Ga_d_GW, Zn, O and H, at 450 eV, in a periodic amorphous cell of about 72 metal atoms, made self-consistent at the one k-point (¼, ¼, ¼). Each run begins with a rough one in PBEsol, which in a charged cell gives a BRMIX warning, as it starts from neutral atoms. Every run is a single point at a structure that r²SCAN relaxed in our DFT code, in a cell that a learned potential had quenched. A defect's structure is a minimum from a search about one site. It needn't be the lowest there, nor its charge the stable one. Its O are matched to the perfect film's by the least movement, which also names any vacant site, and a distance from the defect is from the nearest of that site and its H. r²SCAN and LAK are meta-GGAs, and HSE06 is a screened hybrid. A quadrupole coupling, as NMR sees it, is C_Q = eQV_zz/h, where V_zz is the largest principal value in size of the electric field gradient at the nucleus, with the atoms at rest and no spin. η is that tensor's asymmetry, from 0 to 1, and near 1 the sign of C_Q means little. The cores are frozen, so their polarisation is left out. The atoms described are any H, any hydroxyl's O, the nearest metal to any H on metal and, where electrons are trapped, the nearby metal or pair of metals whose spheres gain most s electrons in r²SCAN. Beside an H, those must also match the metals that hold the electrons in our DFT code. If that leaves no O or no metal, the most changed one is added, which is that within 4 Å whose 1s level the defect moves most, up or down. In, Ga and Zn count as bonded to O within 2.65, 2.35 and 2.5 Å, and to H within 2.45, 2.2 and 2.25, and H to O within 1.3. Against PySCF's r²SCAN with all electrons in 11 small molecules, the gradients at In, Ga and Zn were on average 10 to 12% too small with the usual potentials, and 2 to 4% with semicore ones, which free the next s and p shells. With either they were about 4% too small at O, and 3% too large at H. In four cells of amorphous InGaZnO₄, semicore potentials raised In's by 10%, Ga's by 9% and Zn's by 4%. No value here is corrected for that. In five defects' cells with the usual potentials, a cutoff of 600 eV or four k-points moved an element's in r²SCAN by under 1% on average. No larger cell was tried, and no second code has repeated a film. Against seven measured couplings of Zn, Ga and O in crystalline oxides and hydroxides, r²SCAN's median miss was 20%, which misses our bar of 15%, LAK's 20% and HSE06's 18%. r²SCAN's were 20 to 26% too small at three Ga, 43% at the one Zn, and up to 17% too large at three O. With semicore potentials, which we tried afterwards, its median miss was 18%. We found none at In or H, or in a film."], "members": [{"note": "Its form lies over another that a wider search found at its site.", "r²SCAN": 46.0, "LAK": 46.8, "HSE06": 46.9}, {"r²SCAN": 56.3, "LAK": 57.2, "HSE06": 57.2}, {"member": "cell 1, site 77, Zn 49 (3 O)", "LAK": 59.3}, {"r²SCAN": 32.7, "LAK": 33.4, "HSE06": 33.3}, {"r²SCAN": 27.6, "LAK": 28.2, "HSE06": 28.0}, {"member": "cell 2, site 136, Zn 71 (4 O)", "note": "Its form leaves a lasting rearrangement of the film.", "r²SCAN": 17.4, "LAK": 17.5, "HSE06": 18.2}, {"member": "cell 2, site 83, Zn 50 (4 O)", "note": "Its form leaves a lasting rearrangement of the film."}, {"member": "cell 3, site 109, Zn 69 (3 O)", "r²SCAN": 38.9, "LAK": 39.6, "HSE06": 39.3}, {"member": "cell 3, site 110, Zn 62 (3 O)", "note": "Its form leaves a lasting rearrangement of the film.", "r²SCAN": 52.0, "LAK": 53.0, "HSE06": 52.8}, {"note": "Its form leaves a lasting rearrangement of the film."}, {"member": "cell 3, site 72, Zn 63 (3 O)", "r²SCAN": 48.8, "LAK": 49.3, "HSE06": 49.6}, {"member": "cell 3, site 99, Zn 53 (4 O)", "note": "Its form lies over another that a wider search found at its site.", "r²SCAN": 28.2, "LAK": 28.8, "HSE06": 28.6}, {"member": "cell 3, site 99, from a still later search, Zn 53 (4 O)", "r²SCAN": 23.3, "LAK": 23.7, "HSE06": 23.6}, {"r²SCAN": 26.8, "LAK": 27.3, "HSE06": 27.2}, {"member": "cell 4, site 106, Zn 52 (3 O)", "r²SCAN": 51.9, "LAK": 52.7, "HSE06": 52.6}, {"note": "Its form lies over another that a wider search found at its site.", "r²SCAN": 19.5, "LAK": 19.7, "HSE06": 19.9}, {"member": "cell 4, site 130, Zn 70 (4 O)", "r²SCAN": 36.5, "LAK": 37.4, "HSE06": 36.7}, {"r²SCAN": 52.3, "LAK": 53.3, "HSE06": 52.8}, {"member": "cell 5, site 152, Zn 63 (4 O)", "r²SCAN": 48.5, "LAK": 49.6, "HSE06": 48.6}, {"member": "cell 5, site 74, Zn 59 (4 O)", "r²SCAN": 23.0, "LAK": 23.4, "HSE06": 23.6}, {"member": "cell 5, site 89, Zn 54 (4 O)", "note": "Its form leaves a lasting rearrangement of the film.", "LAK": 22.2, "HSE06": 23.3}, {"r²SCAN": 55.6, "LAK": 56.4, "HSE06": 56.4}, {"note": "Its form lies over another that a wider search found at its site.", "r²SCAN": 21.9, "LAK": 22.3, "HSE06": 22.4}, {"r²SCAN": 37.8, "LAK": 38.0, "HSE06": 39.9}, {"member": "cell 6, site 92, Zn 53 (4 O)", "note": "Its form leaves a lasting rearrangement of the film. Its form lies over another that a wider search found at its site.", "r²SCAN": 13.0, "LAK": 13.3, "HSE06": 13.5}, {"member": "cell 6, site 92, from a later search, Zn 53 (4 O)", "note": "Its form lies over another that a wider search found at its site.", "r²SCAN": 29.2, "LAK": 29.7, "HSE06": 29.7}, {"member": "cell 7, site 105, Zn 65 (4 O)", "r²SCAN": 22.3, "LAK": 22.7, "HSE06": 22.6}, {"member": "cell 7, site 114, Zn 69 (4 O)", "r²SCAN": 14.6, "LAK": 14.9, "HSE06": 15.0}, {"member": "cell 7, site 117, Zn 68 (4 O)", "note": "Its form leaves a lasting rearrangement of the film.", "r²SCAN": 11.1, "LAK": 11.2, "HSE06": 11.6}, {"member": "cell 7, site 124, Zn 48 (4 O)", "r²SCAN": 39.7, "LAK": 40.6, "HSE06": 39.9}, {"member": "cell 7, site 153, Zn 62 (3 O)", "r²SCAN": 57.5, "LAK": 58.3, "HSE06": 58.0}, {"member": "cell 8, site 111, Zn 51 (3 O)", "note": "Its form leaves a lasting rearrangement of the film.", "r²SCAN": 50.9, "LAK": 51.8, "HSE06": 51.5}, {"note": "Its form lies over another that a wider search found at its site.", "r²SCAN": 45.3, "LAK": 46.3, "HSE06": 45.4}, {"note": "Its form leaves a lasting rearrangement of the film."}, {"member": "cell 8, site 93, Zn 70 (4 O)", "note": "Its form lies over another that a wider search found at its site.", "r²SCAN": 24.8, "LAK": 25.3, "HSE06": 25.1}]}, {"quantity": "the size of ⁶⁷Zn's C_Q at a metal with a share of the trapped electrons at charge 0, in MHz", "methods_and_checks": ["Plane-wave PAW DFT in VASP 6.6.1, with the potentials In_d, Ga_d_GW, Zn, O and H, at 450 eV, in a periodic amorphous cell of about 72 metal atoms, made self-consistent at the one k-point (¼, ¼, ¼). Each run begins with a rough one in PBEsol, which in a charged cell gives a BRMIX warning, as it starts from neutral atoms. Every run is a single point at a structure that r²SCAN relaxed in our DFT code, in a cell that a learned potential had quenched. A defect's structure is a minimum from a search about one site. It needn't be the lowest there, nor its charge the stable one. Its O are matched to the perfect film's by the least movement, which also names any vacant site, and a distance from the defect is from the nearest of that site and its H. r²SCAN and LAK are meta-GGAs, and HSE06 is a screened hybrid. A quadrupole coupling, as NMR sees it, is C_Q = eQV_zz/h, where V_zz is the largest principal value in size of the electric field gradient at the nucleus, with the atoms at rest and no spin. η is that tensor's asymmetry, from 0 to 1, and near 1 the sign of C_Q means little. The cores are frozen, so their polarisation is left out. The atoms described are any H, any hydroxyl's O, the nearest metal to any H on metal and, where electrons are trapped, the nearby metal or pair of metals whose spheres gain most s electrons in r²SCAN. Beside an H, those must also match the metals that hold the electrons in our DFT code. If that leaves no O or no metal, the most changed one is added, which is that within 4 Å whose 1s level the defect moves most, up or down. In, Ga and Zn count as bonded to O within 2.65, 2.35 and 2.5 Å, and to H within 2.45, 2.2 and 2.25, and H to O within 1.3. Against PySCF's r²SCAN with all electrons in 11 small molecules, the gradients at In, Ga and Zn were on average 10 to 12% too small with the usual potentials, and 2 to 4% with semicore ones, which free the next s and p shells. With either they were about 4% too small at O, and 3% too large at H. In four cells of amorphous InGaZnO₄, semicore potentials raised In's by 10%, Ga's by 9% and Zn's by 4%. No value here is corrected for that. In five defects' cells with the usual potentials, a cutoff of 600 eV or four k-points moved an element's in r²SCAN by under 1% on average. No larger cell was tried, and no second code has repeated a film. Against seven measured couplings of Zn, Ga and O in crystalline oxides and hydroxides, r²SCAN's median miss was 20%, which misses our bar of 15%, LAK's 20% and HSE06's 18%. r²SCAN's were 20 to 26% too small at three Ga, 43% at the one Zn, and up to 17% too large at three O. With semicore potentials, which we tried afterwards, its median miss was 18%. We found none at In or H, or in a film."], "members": [{"LAK": 41.7, "HSE06": 41.8}, {"member": "cell 1, site 97, Zn 66 (3 O)", "r²SCAN": 13.3, "LAK": 12.7, "HSE06": 12.5}, {"member": "cell 2, site 136, Zn 51 (3 O)", "note": "Its form is shallow in r²SCAN, and may ionise in a larger cell. Its form leaves a lasting rearrangement of the film.", "r²SCAN": 22.6, "LAK": 23.0, "HSE06": 23.7}, {"member": "cell 2, site 136, Zn 71 (2 O)", "note": "Its form is shallow in r²SCAN, and may ionise in a larger cell. Its form leaves a lasting rearrangement of the film.", "r²SCAN": 36.1, "LAK": 36.1, "HSE06": 36.1}, {"r²SCAN": 8.9, "LAK": 9.5, "HSE06": 9.5}, {"member": "cell 2, site 164, Zn 66 (3 O)", "r²SCAN": 15.4, "LAK": 15.9, "HSE06": 16.2}, {"r²SCAN": 17.3, "LAK": 18.3, "HSE06": 18.5}, {"note": "Its form leaves a lasting rearrangement of the film.", "r²SCAN": 20.4, "LAK": 21.3, "HSE06": 22.1}, {"r²SCAN": 23.2, "LAK": 23.5, "HSE06": 23.7}, {"r²SCAN": 37.7, "LAK": 38.6, "HSE06": 38.6}, {"member": "cell 4, site 106, Zn 60 (3 O)", "r²SCAN": 26.3, "LAK": 26.9, "HSE06": 27.4}, {"member": "cell 4, site 130, Zn 70 (4 O)", "r²SCAN": 13.9, "LAK": 14.9, "HSE06": 15.6}, {"note": "Its form leaves a lasting rearrangement of the film.", "LAK": 17.9, "HSE06": 18.2}, {"r²SCAN": 18.7, "LAK": 19.6, "HSE06": 19.7}, {"member": "cell 5, site 159, Zn 48 (3 O)", "r²SCAN": 18.6, "LAK": 19.2, "HSE06": 19.2}, {"member": "cell 5, site 89, Zn 56 (3 O)", "note": "Its form leaves a lasting rearrangement of the film.", "r²SCAN": 13.2, "LAK": 13.7, "HSE06": 13.9}, {"r²SCAN": 13.0, "LAK": 14.5, "HSE06": 14.4}, {"r²SCAN": 19.8, "LAK": 20.5, "HSE06": 20.8}, {"r²SCAN": 12.7, "LAK": 13.9}, {"member": "cell 7, site 114, Zn 53 (4 O)", "r²SCAN": 12.8, "LAK": 13.1, "HSE06": 13.0}, {"member": "cell 8, site 111, Zn 51 (3 O)", "note": "Its form leaves a lasting rearrangement of the film.", "r²SCAN": 13.3, "LAK": 13.5, "HSE06": 13.8}, {"r²SCAN": 26.2, "LAK": 27.0, "HSE06": 27.1}]}, {"quantity": "the size of ⁷¹Ga's C_Q at the most changed metal within 4 Å at charge +2, in MHz", "methods_and_checks": ["Plane-wave PAW DFT in VASP 6.6.1, with the potentials In_d, Ga_d_GW, Zn, O and H, at 450 eV, in a periodic amorphous cell of about 72 metal atoms, made self-consistent at the one k-point (¼, ¼, ¼). Each run begins with a rough one in PBEsol, which in a charged cell gives a BRMIX warning, as it starts from neutral atoms. Every run is a single point at a structure that r²SCAN relaxed in our DFT code, in a cell that a learned potential had quenched. A defect's structure is a minimum from a search about one site. It needn't be the lowest there, nor its charge the stable one. Its O are matched to the perfect film's by the least movement, which also names any vacant site, and a distance from the defect is from the nearest of that site and its H. r²SCAN and LAK are meta-GGAs, and HSE06 is a screened hybrid. A quadrupole coupling, as NMR sees it, is C_Q = eQV_zz/h, where V_zz is the largest principal value in size of the electric field gradient at the nucleus, with the atoms at rest and no spin. η is that tensor's asymmetry, from 0 to 1, and near 1 the sign of C_Q means little. The cores are frozen, so their polarisation is left out. The atoms described are any H, any hydroxyl's O, the nearest metal to any H on metal and, where electrons are trapped, the nearby metal or pair of metals whose spheres gain most s electrons in r²SCAN. Beside an H, those must also match the metals that hold the electrons in our DFT code. If that leaves no O or no metal, the most changed one is added, which is that within 4 Å whose 1s level the defect moves most, up or down. In, Ga and Zn count as bonded to O within 2.65, 2.35 and 2.5 Å, and to H within 2.45, 2.2 and 2.25, and H to O within 1.3. Against PySCF's r²SCAN with all electrons in 11 small molecules, the gradients at In, Ga and Zn were on average 10 to 12% too small with the usual potentials, and 2 to 4% with semicore ones, which free the next s and p shells. With either they were about 4% too small at O, and 3% too large at H. In four cells of amorphous InGaZnO₄, semicore potentials raised In's by 10%, Ga's by 9% and Zn's by 4%. No value here is corrected for that. In five defects' cells with the usual potentials, a cutoff of 600 eV or four k-points moved an element's in r²SCAN by under 1% on average. No larger cell was tried, and no second code has repeated a film. Against seven measured couplings of Zn, Ga and O in crystalline oxides and hydroxides, r²SCAN's median miss was 20%, which misses our bar of 15%, LAK's 20% and HSE06's 18%. r²SCAN's were 20 to 26% too small at three Ga, 43% at the one Zn, and up to 17% too large at three O. With semicore potentials, which we tried afterwards, its median miss was 18%. We found none at In or H, or in a film."], "members": [{"member": "cell 1, site 81, Ga 44 (4 O)", "r²SCAN": 10.5, "LAK": 10.4, "HSE06": 10.8}, {"member": "cell 1, site 98, Ga 41 (4 O)", "note": "Its form leaves a lasting rearrangement of the film.", "r²SCAN": 13.0, "LAK": 13.1, "HSE06": 13.3}, {"member": "cell 2, site 89, Ga 40 (4 O)", "r²SCAN": 56.1, "LAK": 56.2}, {"r²SCAN": 51.7, "LAK": 51.7, "HSE06": 53.3}, {"note": "Its form leaves a lasting rearrangement of the film.", "r²SCAN": 13.0, "LAK": 13.1, "HSE06": 13.7}, {"member": "cell 5, site 96, Ga 43 (4 O)", "r²SCAN": 22.8, "LAK": 22.9, "HSE06": 23.7}, {"member": "cell 6, site 73, Ga 32 (4 O)", "r²SCAN": 20.3, "LAK": 20.3, "HSE06": 21.3}, {"note": "Its form lies over another that a wider search found at its site.", "r²SCAN": 18.4, "LAK": 18.6, "HSE06": 19.1}, {"note": "Its form leaves a lasting rearrangement of the film."}, {"member": "cell 8, site 114, Ga 39 (3 O)", "note": "Its form leaves a lasting rearrangement of the film.", "r²SCAN": 66.3, "LAK": 66.2, "HSE06": 68.7}, {"member": "cell 8, site 160, Ga 45 (4 O)", "note": "Its form leaves a lasting rearrangement of the film.", "r²SCAN": 19.2, "LAK": 19.1, "HSE06": 19.7}]}, {"quantity": "the size of ⁷¹Ga's C_Q at a metal that gains s electrons but holds little of the trapped ones at charge 0, in MHz", "methods_and_checks": ["Plane-wave PAW DFT in VASP 6.6.1, with the potentials In_d, Ga_d_GW, Zn, O and H, at 450 eV, in a periodic amorphous cell of about 72 metal atoms, made self-consistent at the one k-point (¼, ¼, ¼). Each run begins with a rough one in PBEsol, which in a charged cell gives a BRMIX warning, as it starts from neutral atoms. Every run is a single point at a structure that r²SCAN relaxed in our DFT code, in a cell that a learned potential had quenched. A defect's structure is a minimum from a search about one site. It needn't be the lowest there, nor its charge the stable one. Its O are matched to the perfect film's by the least movement, which also names any vacant site, and a distance from the defect is from the nearest of that site and its H. r²SCAN and LAK are meta-GGAs, and HSE06 is a screened hybrid. A quadrupole coupling, as NMR sees it, is C_Q = eQV_zz/h, where V_zz is the largest principal value in size of the electric field gradient at the nucleus, with the atoms at rest and no spin. η is that tensor's asymmetry, from 0 to 1, and near 1 the sign of C_Q means little. The cores are frozen, so their polarisation is left out. The atoms described are any H, any hydroxyl's O, the nearest metal to any H on metal and, where electrons are trapped, the nearby metal or pair of metals whose spheres gain most s electrons in r²SCAN. Beside an H, those must also match the metals that hold the electrons in our DFT code. If that leaves no O or no metal, the most changed one is added, which is that within 4 Å whose 1s level the defect moves most, up or down. In, Ga and Zn count as bonded to O within 2.65, 2.35 and 2.5 Å, and to H within 2.45, 2.2 and 2.25, and H to O within 1.3. Against PySCF's r²SCAN with all electrons in 11 small molecules, the gradients at In, Ga and Zn were on average 10 to 12% too small with the usual potentials, and 2 to 4% with semicore ones, which free the next s and p shells. With either they were about 4% too small at O, and 3% too large at H. In four cells of amorphous InGaZnO₄, semicore potentials raised In's by 10%, Ga's by 9% and Zn's by 4%. No value here is corrected for that. In five defects' cells with the usual potentials, a cutoff of 600 eV or four k-points moved an element's in r²SCAN by under 1% on average. No larger cell was tried, and no second code has repeated a film. Against seven measured couplings of Zn, Ga and O in crystalline oxides and hydroxides, r²SCAN's median miss was 20%, which misses our bar of 15%, LAK's 20% and HSE06's 18%. r²SCAN's were 20 to 26% too small at three Ga, 43% at the one Zn, and up to 17% too large at three O. With semicore potentials, which we tried afterwards, its median miss was 18%. We found none at In or H, or in a film."], "members": [{"r²SCAN": 32.4, "LAK": 32.5, "HSE06": 33.2}, {"member": "cell 4, site 136, Ga 31 (5 O)", "note": "Its form is shallow in r²SCAN, and may ionise in a larger cell.", "r²SCAN": 19.5, "LAK": 19.8, "HSE06": 20.6}], "agreement": {"margin": 0.2, "all methods": {"on_each_member's_sign": {"agree": 2, "disagree": 0}, "on_each_pair's_order": {"agree": 1, "disagree": 0}}, "LAK against r²SCAN": {"on_each_member's_sign": {"agree": 2, "disagree": 0}, "on_each_pair's_order": {"agree": 1, "disagree": 0}, "mean_difference": 0.2, "mean_absolute_difference_as_percent_of_the_mean_size": 0.8, "mean_absolute_difference_in_changes_between_members_as_percent_of_their_mean_size": 1.6}, "HSE06 against r²SCAN": {"on_each_member's_sign": {"agree": 2, "disagree": 0}, "on_each_pair's_order": {"agree": 1, "disagree": 0}, "mean_difference": 0.95, "mean_absolute_difference_as_percent_of_the_mean_size": 3.7, "mean_absolute_difference_in_changes_between_members_as_percent_of_their_mean_size": 2.3}}}]}